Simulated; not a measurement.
{"material": "amorphous Al₇₀La₁₆Sr₁₄ oxide", "family": "amorphous high-κ oxides", "design": {"base": "Al", "second": "Sr", "second_percent": 14, "third": "La", "third_percent": 16, "fourth": null, "fourth_percent": 0, "nitrogen": 0}, "nominal_atomic_percent": {"Al": 28.81, "La": 6.58, "O": 58.85, "Sr": 5.76}, "method": "One cell of this glass, which learned potentials quenched from the melt and DFT then relaxed. One cell's values scatter about the glass's. Springs kept the hot anions from pairing. So fast a quench leaves more disorder than a real glass has, and the composition may really crystallise or unmix. VASP then calculated the cells in r²SCAN+rVV10 at one k-point, without spin. A cell counts as relaxed if no force is over 0.15 eV/Å. A learned potential proposes how the ions follow a strain or a field, and directions in which it slides are pinned. That can leave one cell's modulus a fifth too high. The moduli are Voigt's averages, an upper bound. Neighbours are counted within 1.32 times the cation's usual distance to its three nearest anions, and their means are over the cations. The mean bond length averages each kind of bond's median. The formation energy is from the elements' crystals and molecules, whose runs had their own cutoff and k-meshes, with no correction. The electrons' responses are plain r²SCAN's. The spectrum is of independent electrons on a finer mesh, with the empty bands raised by HSE06's shift. Tauc's line is fitted where α is 30,000 to 200,000 per cm, and no gap is given where it ends well below the cells' lowest transitions. The index is at 633 nm, from ε∞ in a finite field, with that spectrum's dispersion.", "check_against_measurements": {"summary": "Against measurements on dense films and bulk glasses of oxides and oxynitrides, this method's mean error, and its root-mean-square error in a change, were: density 1% low and 5% (45 cases); Young's modulus 18% low and 21% (29 cases); index 1% high and 3% (34 cases); dielectric constant κ 3% low and 37% (76 cases); Tauc gap 13% low and 23% (31 cases, and 1 with no value). Over amorphous materials of all sorts, they were 1% high and 2% for 50 bond lengths, and 1% high and 13% for 53 coordination numbers. No formation energy or thermal conductivity was compared.", "properties": {"density": {"bar": "met", "least_change_taken_as_resolved": "12%"}, "Young's modulus": {"bar": "missed, with an error in a change of 21% (23% among films), against a bar of 11% and 64% for predicting no change", "least_change_taken_as_resolved": "26%"}, "refractive index": {"bar": "missed, with an error in a change of 4.1% among films, against a bar of 3.5% and 19% for predicting no change", "least_change_taken_as_resolved": "7%"}, "dielectric constant κ": {"bar": "missed, with an error in a change of 37% (45% among films), against a bar of 15% and 90% for predicting no change", "least_change_taken_as_resolved": "57%"}, "Tauc gap": {"bar": "missed, with an error in a change of 23%, against a bar of 9% and 39% for predicting no change", "least_change_taken_as_resolved": "26%"}, "mean bond length": {"bar": "missed, with an error in a change of 2.7% among films, against a bar of 2% and 22% for predicting no change", "least_change_taken_as_resolved": "4%"}, "mean coordination number": {"bar": "missed, with an error in a change of 13% (15% among films), against a bar of 10% and 69% for predicting no change", "least_change_taken_as_resolved": "17%"}}}, "atoms_in_the_cell": {"Al": 29, "La": 7, "O": 60, "Sr": 6}, "density_g_per_cm3": 3.894, "youngs_modulus_gpa": 94.626, "mean_coordination": 5.048, "mean_bond_length_angstrom": 2.108, "formation_energy_ev_per_atom": -3.344, "static_dielectric_constant": 12.027, "refractive_index": 1.737, "tauc_gap_ev": 5.899, "bulk_modulus_gpa": 63.634, "shear_modulus_gpa": 37.785, "electronic_dielectric_constant": 2.962, "hse06_gap_between_levels_at_gamma_ev": 5.164, "failures": [], "structure_from_the_learned_potential": {"cubic_cell_side_angstrom": 11.139, "positions_angstrom": {"Al": [[7.977, 5.508, 1.561], [3.437, 7.763, 2.799], [5.51, 9.14, 8.051], [3.983, 2.549, 3.046], [4.251, 1.271, 6.179], [10.963, 0.472, 2.949], [9.198, 4.941, 7.95], [9.738, 10.39, 8.836], [2.045, 6.994, 10.915], [10.24, 5.213, 10.529], [7.083, 5.853, 10.003], [9.489, 2.827, 1.395], [3.201, 10.727, 1.818], [2.087, 1.513, 4.764], [1.323, 10.159, 10.386], [3.26, 3.361, 8.114], [6.926, 3.415, 3.43], [0.889, 3.396, 3.015], [7.758, 7.782, 6.282], [2.505, 10.419, 7.421], [7.707, 9.195, 10.014], [11.041, 6.254, 1.775], [0.332, 3.086, 6.471], [9.785, 0.136, 5.949], [6.217, 6.454, 3.704], [7.009, 0.461, 4.703], [8.799, 2.7, 6.164], [4.292, 6.121, 8.612], [9.313, 10.995, 0.26]], "La": [[6.278, 0.625, 1.501], [5.033, 9.168, 5.013], [8.839, 8.957, 2.928], [4.586, 4.027, 0.231], [1.007, 8.683, 4.61], [0.014, 7.752, 7.893], [6.27, 4.739, 6.513]], "O": [[3.381, 6.22, 10.075], [10.674, 5.591, 8.823], [0.505, 6.752, 5.864], [6.804, 9.128, 6.867], [10.259, 10.616, 1.73], [5.429, 0.341, 5.388], [7.793, 6.562, 2.933], [9.097, 8.176, 5.244], [4.722, 7.602, 7.895], [10.88, 7.637, 2.814], [1.719, 9.04, 6.786], [4.584, 10.261, 0.778], [1.989, 11.07, 0.575], [3.065, 9.467, 3.075], [10.347, 10.296, 7.24], [10.391, 1.743, 6.386], [5.429, 3.188, 2.303], [1.416, 8.432, 10.094], [1.472, 0.545, 3.5], [10.804, 10.868, 10.214], [1.07, 3.027, 4.821], [5.195, 7.575, 2.835], [8.041, 3.443, 7.591], [1.596, 3.121, 7.607], [2.546, 0.591, 6.178], [4.273, 10.3, 7.47], [8.653, 1.445, 0.743], [9.248, 8.745, 9.129], [8.52, 4.902, 9.698], [3.67, 2.389, 4.802], [10.758, 2.224, 2.501], [0.681, 5.958, 0.192], [2.958, 7.258, 4.379], [6.383, 7.085, 5.329], [3.723, 4.947, 7.408], [8.017, 9.749, 0.595], [4.552, 2.301, 7.518], [8.247, 3.866, 2.175], [6.574, 5.43, 0.529], [6.044, 9.767, 9.572], [2.539, 3.363, 2.432], [7.133, 7.532, 10.14], [3.185, 3.013, 9.828], [2.033, 11.025, 8.989], [9.482, 6.023, 0.858], [5.86, 4.8, 4.133], [10.148, 4.209, 6.524], [0.16, 4.95, 2.921], [10.218, 10.767, 4.343], [7.951, 3.665, 4.956], [5.753, 2.111, 10.866], [10.348, 3.503, 11.128], [5.759, 5.173, 9.067], [2.861, 7.265, 1.283], [8.235, 6.22, 7.102], [6.939, 10.072, 3.81], [8.408, 0.036, 9.617], [7.124, 1.649, 3.463], [4.078, 0.919, 2.524], [8.181, 0.926, 5.928]], "Sr": [[5.159, 8.053, 0.268], [2.369, 5.311, 5.405], [4.361, 0.499, 9.734], [7.78, 2.39, 9.72], [1.038, 2.078, 10.146], [9.695, 5.812, 4.692]]}}, "structure_relaxed_by_dft": {"cubic_cell_side_angstrom": 11.139, "positions_angstrom": {"Al": [[7.982, 5.508, 1.553], [3.432, 7.771, 2.81], [5.514, 9.149, 8.055], [3.986, 2.567, 3.044], [4.253, 1.277, 6.184], [10.961, 0.471, 2.949], [9.2, 4.943, 7.942], [9.741, 10.387, 8.835], [2.053, 6.988, 10.921], [10.246, 5.208, 10.521], [7.09, 5.856, 9.99], [9.487, 2.822, 1.394], [3.205, 10.732, 1.829], [2.089, 1.511, 4.765], [1.319, 10.149, 10.398], [3.257, 3.367, 8.115], [6.932, 3.413, 3.429], [0.889, 3.401, 3.008], [7.758, 7.784, 6.279], [2.5, 10.426, 7.425], [7.707, 9.199, 10.007], [11.045, 6.254, 1.766], [0.334, 3.086, 6.462], [9.783, 0.137, 5.946], [6.215, 6.446, 3.709], [7.006, 0.449, 4.702], [8.8, 2.7, 6.16], [4.299, 6.132, 8.619], [9.31, 10.985, 0.264]], "La": [[6.279, 0.628, 1.498], [5.017, 9.158, 5.029], [8.843, 8.952, 2.923], [4.59, 4.015, 0.225], [1.002, 8.693, 4.605], [0.016, 7.744, 7.89], [6.265, 4.731, 6.518]], "O": [[3.408, 6.219, 10.1], [10.685, 5.584, 8.815], [0.491, 6.759, 5.865], [6.803, 9.127, 6.868], [10.255, 10.614, 1.732], [5.426, 0.341, 5.388], [7.786, 6.558, 2.928], [9.092, 8.173, 5.23], [4.72, 7.614, 7.895], [10.883, 7.635, 2.811], [1.719, 9.048, 6.78], [4.584, 10.263, 0.784], [1.981, 11.054, 0.593], [3.095, 9.482, 3.108], [10.355, 10.305, 7.241], [10.387, 1.746, 6.375], [5.436, 3.202, 2.304], [1.417, 8.421, 10.089], [1.466, 0.53, 3.513], [10.802, 10.858, 10.222], [1.075, 3.027, 4.812], [5.184, 7.555, 2.841], [8.04, 3.449, 7.587], [1.599, 3.107, 7.601], [2.548, 0.601, 6.19], [4.27, 10.302, 7.469], [8.653, 1.441, 0.741], [9.251, 8.739, 9.123], [8.528, 4.906, 9.691], [3.676, 2.385, 4.798], [10.756, 2.224, 2.505], [0.689, 5.948, 0.186], [2.953, 7.267, 4.392], [6.383, 7.083, 5.331], [3.706, 4.962, 7.424], [8.01, 9.736, 0.602], [4.564, 2.331, 7.508], [8.247, 3.866, 2.169], [6.576, 5.436, 0.519], [6.044, 9.779, 9.574], [2.54, 3.374, 2.427], [7.125, 7.538, 10.119], [3.181, 3.007, 9.83], [2.034, 11.018, 9.002], [9.487, 6.024, 0.85], [5.862, 4.793, 4.146], [10.149, 4.21, 6.526], [0.152, 4.95, 2.915], [10.208, 10.764, 4.337], [7.95, 3.661, 4.953], [5.76, 2.105, 10.862], [10.341, 3.497, 11.121], [5.767, 5.177, 9.048], [2.844, 7.303, 1.291], [8.24, 6.227, 7.099], [6.938, 10.06, 3.81], [8.404, 0.014, 9.633], [7.114, 1.645, 3.467], [4.074, 0.944, 2.501], [8.175, 0.924, 5.925]], "Sr": [[5.178, 8.06, 0.288], [2.355, 5.321, 5.41], [4.364, 0.498, 9.739], [7.78, 2.376, 9.711], [1.03, 2.064, 10.149], [9.688, 5.81, 4.686]]}}, "run_times": ["melt and quench on the learned potential PET-MAD-S 1.6 (with VASP's single points, to correct its pressure), 6 runs (97 to 102 atoms): 3,338 to 12,140 s each on 4 vCPUs (AMD EPYC, Intel Xeon).", "r²SCAN+rVV10 relaxation in VASP, 6 runs (97 to 102 atoms): 264 to 1,361 s each on 16 vCPUs (AMD EPYC, Intel Xeon).", "r²SCAN response to a field in VASP, 4 runs (100 to 102 atoms): 1,927 to 2,317 s each on 16 vCPUs (AMD EPYC).", "r²SCAN+rVV10 force constants in VASP, 4 runs (100 to 102 atoms): 526 to 860 s each on 16 vCPUs (AMD EPYC, Intel Xeon).", "r²SCAN+rVV10 elastic constants in VASP, 6 runs (97 to 102 atoms): 1,015 to 2,865 s each on 16 vCPUs (AMD EPYC).", "HSE06 levels in VASP, 4 runs (100 to 102 atoms): 241 to 265 s each on 16 vCPUs (AMD EPYC, Intel Xeon).", "r²SCAN optical spectrum in VASP, 4 runs (100 to 102 atoms): 855 to 1,249 s each on 16 vCPUs (AMD EPYC)."]}